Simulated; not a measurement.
{"formula": "Li2Mn2Br7", "space_group": "C2/m", "property": "band gap", "method": {"name": "HSE06, without phonons or spin–orbit coupling", "program": "dft", "known_error": "We have no test on such magnets, and in our tests on 44 magnetic insulators of 3d metals HSE06 missed the measured gap by 0.7 eV on average."}, "notes": ["Whether the gap is direct is judged in the zone of the magnetic cell, which is twice as large as the crystal's primitive cell and folds its bands.", "HSE06 can hold up moments and open a false gap in a compound that is really a metal, as many with one d electron or a mixed valence are.", "The remaining notes are on the crystal's structure and ground state.", "r²SCAN+U+rVV10 can choose the wrong magnetic order, or give one to a crystal that really has none."], "values": {"band_gap_eV": 0.9, "gap_type": "indirect, but nearly direct", "least_direct_gap_eV": 0.92, "sizes_of_the_largest_moments_within_atomic_spheres_μB": {"Mn": 4.24}}, "structure": {"cell": {"a": 7.971, "b": 12.065, "c": 6.712, "beta": 87.65}, "sites": [["Li", "4g", 0, 0.2766, 0], ["Mn", "4i", 0.2924, 0, 0.6292], ["Br", "2c", 0, 0, 0.5], ["Br", "4i", 0.4031, 0, 0.2584], ["Br", "8j", 0.2471, 0.1894, 0.7688]], "relaxed_in": "r²SCAN+U+rVV10 (U = 1.7 eV on Mn)", "starting_structure": "a calculated one from the Alexandria database"}, "ground_state": {"method": "r²SCAN+U+rVV10", "program": "dft", "energy_above_hull_meV_per_atom": 119, "band_gap_eV": 0.52, "magnetic_order": "antiferromagnetic"}, "run_times": {"this_property": ["HSE06 single point with band energies, 2 runs (22 atoms, 12 k-points, bands at 8 k-points, spin-polarised): 46 to 57 s each on 32 vCPUs (Intel Xeon).", "PBEsol+U single point, 2 runs (22 atoms, 4 k-points, spin-polarised): 8 s each on 4 vCPUs (Intel Xeon).", "PBEsol+U search for the lowest filling of the orbitals (22 atoms, 4 k-points, spin-polarised, light settings): 12 s on 4 vCPUs (Intel Xeon).", "Together these used 57 vCPU-minutes."]}}